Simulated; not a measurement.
{"formula": "Al(SO4)F", "space_group": "C2/c", "property": "Seebeck coefficient against doping and temperature", "of": {"carriers": "electrons"}, "method": {"name": "Boltzmann equation at a constant relaxation time, on HSE06's bands with spin–orbit coupling, as our own script fitted them to its levels and r²SCAN's", "program": "The DFT code and BoltzTraP2 26.3.1", "known_error": "In our only tests with gaps over 1 eV in r²SCAN, on three oxides and TiCoSb, whose gaps reach 2.2 eV, it fell short of all 14 measured coefficients, typically by a third."}, "notes": ["BoltzTraP2 interpolated the bands from 366 k-points that symmetry leaves distinct, and misses further points near the edges by about 1 meV.", "Each mass is that of one parabolic band with as many electrons and the same conductivity or Seebeck coefficient.", "The values without an axis are for grains of all orientations side by side. In so low a symmetry the axes are the conductivity's principal ones, which are found anew at each doping and temperature.", "While one sign of carrier conducts, the coefficient depends on how the relaxation time changes with energy, and not on its length. The second set of values has scattering in proportion to the density of states, which in doped crystals missed measurements by more, nearly always falling short, and sometimes had the wrong sign.", "The highest power factor is sought among the dopings of 10¹⁷ to 10²¹ per cm³ that give the coefficient the carriers' own sign, and leave the Fermi level within 0.5 eV of the gap.", "Doping only moves the Fermi level in the static crystal's bands, which is crude at 10²¹ per cm³. Phonon drag and polarons are left out, and whether the crystal can be so doped or so heated isn't calculated.", "The remaining notes are on the crystal's structure and ground state.", "The gap in r²SCAN is typically 20 to 30% too narrow, by our tests."], "caution": "Some of these results are doubtful; see the notes after them.", "values": {"net_doping_per_cm3": [1e+18, 1e+19, 1e+20, 1e+21], "seebeck_coefficient_microvolt_per_K": {"300 K": [-410, -219, -71, null], "600 K": [-500, -304, -129, null], "900 K": [-553, -356, -171, null]}, "seebeck_coefficient_with_scattering_by_density_of_states_microvolt_per_K": {"300 K": [-361, -176, -47, null], "600 K": [-452, -258, -91, null], "900 K": [-503, -307, -128, null]}, "seebeck_coefficient_by_axis_microvolt_per_K": {"best conducting": {"300 K": [-410, -219, -72, null], "600 K": [-501, -305, -129, null], "900 K": [-554, -357, -172, null]}, "second": {"300 K": [-410, -219, -71, null], "600 K": [-500, -304, -128, null], "900 K": [-553, -356, -171, null]}, "third": {"300 K": [-410, -218, -71, null], "600 K": [-500, -304, -128, null], "900 K": [-552, -355, -170, null]}}, "conductivity_over_relaxation_time_1e18_per_ohm_m_s": {"300 K": [0.053, 0.53, 5.1, null], "600 K": [0.052, 0.52, 5.0, null], "900 K": [0.05, 0.5, 4.9, null]}, "conductivity_over_relaxation_time_by_axis_1e18_per_ohm_m_s": {"best conducting": {"300 K": [0.056, 0.56, 5.4, null], "600 K": [0.055, 0.55, 5.3, null], "900 K": [0.053, 0.53, 5.2, null]}, "second": {"300 K": [0.054, 0.54, 5.2, null], "600 K": [0.053, 0.53, 5.1, null], "900 K": [0.051, 0.51, 5.0, null]}, "third": {"300 K": [0.049, 0.49, 4.7, null], "600 K": [0.048, 0.48, 4.6, null], "900 K": [0.047, 0.46, 4.5, null]}}, "fermi_level_above_the_conduction_band_bottom_eV": {"300 K": [-0.06, 0.01, 0.14, null], "600 K": [-0.17, -0.05, 0.13, null], "900 K": [-0.31, -0.12, 0.1, null]}, "conductivity_mass_in_electron_masses": {"300 K": [0.53, 0.53, 0.55, null], "600 K": [0.54, 0.55, 0.56, null], "900 K": [0.56, 0.56, 0.57, null]}, "seebeck_mass_in_electron_masses": {"300 K": [0.52, 0.52, 0.53, null], "600 K": [0.53, 0.53, 0.53, null], "900 K": [0.53, 0.53, 0.53, null]}, "highest_power_factor_over_relaxation_time_1e10_W_per_m_K2_s": {"300 K": 3.0, "600 K": 8.3, "900 K": 15}, "doping_at_that_power_factor_per_cm3": {"300 K": 3e+19, "600 K": 9e+19, "900 K": 2e+20}, "seebeck_coefficient_at_that_power_factor_microvolt_per_K": {"300 K": -130, "600 K": -136, "900 K": -134}, "gap_of_these_bands_eV": 8.41}, "structure": {"cell": {"a": 6.549, "b": 7.651, "c": 6.81, "beta": 116.28}, "sites": [["Al", "4a", 0, 0, 0], ["S", "4e", 0, 0.3356, 0.25], ["O", "8f", 0.0803, 0.2257, 0.1201], ["O", "8f", 0.187, 0.448, 0.3962], ["F", "4e", 0, 0.9234, 0.25]], "relaxed_in": "r²SCAN", "starting_structure": "a calculated one from the Open Quantum Materials Database"}, "ground_state": {"method": "r²SCAN", "program": "dft", "energy_above_hull_meV_per_atom": 0, "magnetic_order": "none"}, "notes_on_the_results": {"notes": ["The bands are r²SCAN's, corrected by a fit to HSE06's own levels at 54 k-points. Near the edges the fit misses a point that is left out of it by about 1 meV, on average.", "The bands have a gap of 8.41 eV, against a gap of 7.18 eV in r²SCAN with spin–orbit coupling.", "Within 0.3 eV of their bottom, the conduction bands have minima at Γ (one valley).", "A null Seebeck coefficient at one doping is where the Fermi level would lie over 0.5 eV beyond the gap, which wasn't calculated.", "The remaining notes are on the crystal's structure and ground state.", "The crystal's relaxation began in space group P-1 with 14 atoms in the primitive cell, and ended within 0.03 Å of the higher symmetry of space group C2/c."]}, "run_times": {"this_property": ["r²SCAN+SOC single point with band energies, 5 runs (14 atoms, 72 k-points): from 7 s (bands at 8 k-points) to 33 s (bands at 141 k-points) on 16 vCPUs (Intel Xeon), summing to 94 s.", "Gaussian-process model of a hybrid's correction to the bands, 3 runs: 2 s each on 4 vCPUs (Intel Xeon), summing to 6 s.", "HSE06+SOC single point with band energies, 2 runs (14 atoms, 45 k-points, light settings): 44 s (bands at 13 k-points) and 64 s (bands at 18 k-points) on 16 vCPUs (Intel Xeon).", "BoltzTraP2, band interpolation and Boltzmann transport (14 atoms, 7 bands, 366 irreducible k-points): 7 s on 4 vCPUs (Intel Xeon).", "BoltzTraP2, band interpolation and search for valleys (14 atoms, 7 bands, 366 irreducible k-points): 4 s on 4 vCPUs (Intel Xeon).", "Together these used 55 vCPU-minutes."]}}